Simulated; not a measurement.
{"material": "amorphous SiO₂/largely crystalline HfO₂ with an oxide layer of 50% Gd and 50% Ti", "family": "dipole layers between amorphous silica and largely crystalline hafnia", "design": {"dopant": "Gd", "codopant": "Ti", "share": 50}, "added_cations_1e14_per_cm2": {"Gd": 3.63, "Ti": 3.63}, "method": "Learned potentials made this structure. NEP89 quenched the two films, and PET-MAD relaxed them, and then, with every mass set to 25 u, melted the middle of the stack at 5000 K, held it at 3200 K for 4.5 ps, cooled it to 1400 K in 9 ps and then to 100 K, and relaxed it. r²SCAN in VASP at 420 eV (PAW, Γ point, dipole correction) then relaxed it for up to 12 steps, towards 0.12 eV/Å. Atoms tagged 0 stayed where the potentials put them, and those tagged 2 moved as one body. A threshold shift is the vacuum step of a blank, which is the same stack with a layer of HfO₂, less this stack's. The learned potential is poor for open 4f shells, so it melted Y in place of Gd, and only the DFT relaxation tells the two apart. There Gd is trivalent, with its 4f electrons held in the core, so their levels are left out of the gap. Our DFT code has no PAW file of Eu, Gd or Yb with 4f in the core, so VASP calculated these cells. The undoped ones are our DFT code's.", "check_against_measurements": "This method missed its check: for six elements, differences between mean shifts were 0.32 V off, where 0.25 was allowed and predicting no change gives 0.44. That supports a large change's direction, and not its size. The other quantities are unchecked. Measured with Gd alone, in other stacks: about −0.35 V from a cap of unknown dose, though +0.11 V without the gate's silicon overlayer (Caraveo-Frescas et al., Applied Physics Letters, 2012). Measured with Ti alone, in other stacks: about +0.25 V for 1 nm of its oxide (Maeng et al., Applied Physics Letters 96, 082905, 2010).", "limits": "There is no silicon channel, gate metal or fixed charge, and the layer was put at the interface by hand. The potentials have no explicit long-range electrostatics. PET-MAD's energies favour large dipoles more than r²SCAN's do, so it probably exaggerates differences between layers. The slab's free faces can set its gap. The melt's height is fixed by an assumed volume for each oxide, which the added thickness mostly repeats.", "note": "This is one small glass. Its step scatters from glass to glass by 0.6 to 1.2 V, depending on the layer, so only the mean of many is a prediction. A state's shares are of its weight inside VASP's PAW spheres, and another division would give other shares.", "zero_of_the_shifts": "The blank only adds HfO₂ to HfO₂, which should shift nothing, yet its vacuum step lies 0.26 ± 0.05 V from that of the stack with no layer, for an unknown cause. So the zero of these shifts is unsure by about that much, and those from the blank were mostly more negative than the measured ones.", "threshold_shift_of_all_cells_V": {"mean": -0.309, "standard_error": 0.072, "cells": 126, "mean_from_the_stack_with_no_layer": -0.04}, "r2SCAN": {"vacuum_step_hafnia_less_silica_eV": -0.524, "slab_gap_eV": 2.72, "highest_filled_state_shares": {"O": 0.9, "Si": 0.0, "Hf": 0.09, "Gd": 0.0, "Ti": 0.02}, "lowest_empty_state_shares": {"O": 0.11, "Si": 0.0, "Hf": 0.03, "Gd": 0.01, "Ti": 0.86}, "threshold_shift_V": -1.166, "largest_force_left_eV_per_angstrom": 0.125, "dopants": {"Gd": {"effective_coordination_number": 5.78, "oxygen_bond_angstrom": 2.314, "share_of_its_oxygens_on_Si": 0.53, "share_of_its_oxygens_on_Hf": 0.59}, "Ti": {"effective_coordination_number": 4.45, "oxygen_bond_angstrom": 1.895, "share_of_its_oxygens_on_Si": 0.06, "share_of_its_oxygens_on_Hf": 0.94}}, "Si_O_Si_bridges": 44, "oxygens_on_one_Si": 8, "O_O_bonds": 0}, "structure_from_the_learned_potentials": {"cell_angstrom": [10.5, 10.5, 29.0], "elements": "O O O O O O O O O Si O O Si Si O Si Si Si O O O O O O O Si O O O O O Si O O O O O O O O O O Si Si Si O Si O O O Si O O O Si Si O O Si Si Si O Si O Si Si O O Si O Si Si O Hf O O O O O O O Hf Hf O O O Hf Hf O Hf O O O Hf Hf O Hf O O O Hf O O O O O O Hf O O O O Hf O O Hf O Hf Hf O O O O Hf O Hf O O O O O Hf O Hf Hf O Hf Hf O Hf O Hf O O O O Gd O O Ti O O O Gd O Ti O O O O Ti Gd O Gd O Ti", "tags": "1001000100101011101011011101100011011110001100100000001011101111101100002221211212211121211222111111121212112122211111221221121112222212212221221111111111111111111111", "positions_angstrom": [[2.161, 2.548, 10.062], [7.977, 2.748, 6.848], [0.426, 9.484, 7.43], [3.094, 10.257, 12.847], [2.584, 2.646, 5.72], [4.185, 0.449, 6.182], [9.515, 9.741, 5.244], [1.715, 5.774, 9.948], [2.039, 4.202, 7.747], [7.746, 1.691, 8.044], [0.592, 9.525, 12.367], [6.371, 1.012, 7.587], [2.727, 1.148, 9.413], [0.568, 9.525, 5.804], [4.143, 6.286, 12.519], [5.385, 5.323, 9.612], [1.383, 5.302, 11.467], [9.56, 9.828, 8.218], [6.844, 10.101, 9.787], [1.297, 8.131, 5.306], [8.477, 6.12, 10.171], [4.332, 0.869, 9.502], [8.597, 4.931, 5.606], [7.764, 8.358, 11.515], [7.611, 2.226, 9.589], [0.882, 2.538, 11.075], [0.085, 3.268, 6.218], [4.645, 6.185, 15.034], [5.968, 6.737, 10.227], [8.351, 9.051, 7.463], [9.152, 0.88, 8.048], [5.559, 10.349, 6.84], [2.618, 4.428, 12.076], [7.279, 6.032, 12.493], [2.138, 6.81, 7.482], [2.027, 0.012, 10.357], [9.43, 9.429, 9.781], [4.83, 3.787, 13.448], [0.59, 6.3, 12.44], [9.245, 4.48, 8.19], [2.243, 1.184, 7.873], [7.773, 6.522, 7.558], [7.329, 6.843, 11.123], [4.659, 9.805, 12.591], [9.147, 3.828, 6.682], [1.614, 5.299, 5.424], [4.205, 4.673, 12.242], [8.038, 7.598, 5.221], [1.598, 0.23, 5.471], [6.657, 4.666, 8.817], [1.607, 3.85, 6.228], [4.051, 5.562, 8.74], [10.165, 6.702, 6.586], [6.602, 9.758, 5.7], [8.526, 1.992, 10.912], [1.216, 6.734, 6.147], [10.052, 1.967, 10.378], [5.668, 0.465, 13.007], [5.241, 9.988, 9.596], [2.69, 1.112, 6.303], [3.951, 7.117, 13.895], [6.882, 8.392, 16.251], [8.112, 9.704, 10.698], [4.747, 9.311, 11.01], [1.727, 0.044, 11.976], [8.066, 5.465, 8.738], [5.012, 4.367, 10.879], [8.313, 0.52, 11.627], [8.619, 6.443, 6.185], [5.19, 9.317, 8.072], [2.451, 5.576, 8.495], [8.099, 9.102, 5.851], [5.597, 3.903, 21.962], [4.128, 7.404, 23.349], [2.832, 2.157, 23.724], [4.233, 5.289, 19.636], [5.274, 9.154, 23.775], [9.38, 2.015, 19.747], [6.814, 2.352, 20.125], [8.127, 3.905, 21.772], [6.943, 5.36, 20.104], [6.714, 5.654, 22.253], [1.463, 2.157, 22.249], [8.186, 1.91, 15.446], [2.469, 7.419, 14.474], [1.631, 9.222, 20.152], [1.464, 9.156, 22.247], [2.708, 0.567, 16.025], [0.025, 2.154, 23.776], [7.719, 7.264, 19.635], [2.242, 4.394, 15.449], [2.833, 9.158, 23.722], [2.831, 5.66, 23.723], [4.127, 0.404, 23.352], [8.679, 3.796, 19.767], [4.145, 9.239, 19.334], [5.534, 9.114, 17.683], [9.07, 7.895, 18.37], [7.962, 6.011, 16.518], [9.035, 0.346, 17.722], [4.156, 3.996, 15.455], [2.878, 7.406, 21.765], [2.52, 7.204, 18.036], [5.272, 5.653, 23.774], [10.019, 4.038, 14.961], [8.082, 5.656, 23.728], [7.553, 3.624, 18.089], [2.757, 0.211, 19.706], [0.347, 3.906, 21.963], [0.492, 7.152, 16.546], [0.348, 7.406, 21.962], [0.026, 9.155, 23.775], [9.378, 7.405, 23.355], [7.284, 9.198, 20.147], [2.501, 0.802, 17.855], [5.654, 3.954, 19.001], [1.785, 2.183, 20.177], [8.294, 4.064, 16.275], [4.126, 3.903, 23.353], [8.128, 0.405, 21.77], [5.212, 4.19, 17.061], [8.084, 2.157, 23.729], [8.129, 7.404, 21.77], [8.859, 7.889, 16.426], [1.778, 5.756, 20.119], [6.715, 2.156, 22.254], [10.038, 4.316, 17.427], [9.564, 5.649, 19.631], [0.747, 1.707, 15.97], [2.877, 0.406, 21.766], [5.599, 0.406, 21.962], [9.38, 0.404, 23.353], [0.349, 0.405, 21.958], [1.463, 5.657, 22.249], [3.598, 7.203, 19.718], [5.274, 2.154, 23.779], [6.715, 9.155, 22.252], [7.872, 0.636, 19.472], [5.601, 7.404, 21.961], [9.377, 3.905, 23.356], [8.083, 9.158, 23.727], [0.654, 5.888, 18.408], [2.875, 3.906, 21.768], [0.025, 5.656, 23.777], [0.313, 4.034, 11.468], [1.283, 1.598, 12.334], [9.207, 4.932, 13.087], [1.839, 4.208, 18.058], [3.948, 2.01, 15.445], [9.466, 0.706, 16.086], [9.39, 9.564, 15.283], [9.018, 7.003, 14.371], [4.849, 8.458, 13.579], [6.737, 2.242, 13.673], [1.417, 9.483, 15.645], [0.83, 3.582, 16.212], [5.808, 7.405, 18.772], [6.355, 0.288, 18.156], [3.81, 9.257, 16.472], [8.175, 3.015, 12.124], [2.701, 3.74, 19.703], [0.316, 8.128, 13.863], [7.289, 4.337, 14.533], [6.81, 6.581, 14.668], [4.131, 2.704, 19.326], [2.212, 8.016, 16.316]]}, "structure_after_r2SCAN": {"cell_angstrom": [10.5, 10.5, 29.0], "elements": "O O O O O O O O O Si O O Si Si O Si Si Si O O O O O O O Si O O O O O Si O O O O O O O O O O Si Si Si O Si O O O Si O O O Si Si O O Si Si Si O Si O Si Si O O Si O Si Si O Hf O O O O O O O Hf Hf O O O Hf Hf O Hf O O O Hf Hf O Hf O O O Hf O O O O O O Hf O O O O Hf O O Hf O Hf Hf O O O O Hf O Hf O O O O O Hf O Hf Hf O Hf Hf O Hf O Hf O O O O Gd O O Ti O O O Gd O Ti O O O O Ti Gd O Gd O Ti", "tags": "1001000100101011101011011101100011011110001100100000001011101111101100002221211212211121211222111111121212112122211111221221121112222212212221221111111111111111111111", "positions_angstrom": [[2.186, 2.517, 10.042], [7.977, 2.748, 6.848], [0.426, 9.484, 7.43], [3.111, 10.145, 12.829], [2.584, 2.646, 5.72], [4.185, 0.449, 6.182], [9.515, 9.741, 5.244], [1.738, 5.742, 9.946], [2.039, 4.202, 7.747], [7.746, 1.691, 8.044], [0.586, 9.493, 12.277], [6.371, 1.012, 7.587], [2.762, 1.128, 9.401], [0.568, 9.525, 5.804], [4.165, 6.172, 12.438], [5.38, 5.302, 9.606], [1.442, 5.217, 11.449], [9.56, 9.828, 8.218], [6.849, 10.092, 9.795], [1.297, 8.131, 5.306], [8.477, 6.107, 10.175], [4.368, 0.872, 9.49], [8.597, 4.931, 5.606], [7.755, 8.326, 11.51], [7.628, 2.217, 9.588], [0.916, 2.477, 11.06], [0.085, 3.268, 6.218], [4.703, 6.059, 14.959], [5.959, 6.703, 10.249], [8.351, 9.051, 7.463], [9.152, 0.88, 8.048], [5.559, 10.349, 6.84], [2.655, 4.301, 12.042], [7.286, 5.991, 12.508], [2.138, 6.81, 7.482], [2.081, -0.03, 10.322], [9.426, 9.408, 9.772], [4.936, 3.694, 13.368], [0.672, 6.229, 12.411], [9.245, 4.48, 8.19], [2.243, 1.184, 7.873], [7.773, 6.522, 7.558], [7.32, 6.806, 11.144], [4.682, 9.697, 12.545], [9.147, 3.828, 6.682], [1.614, 5.299, 5.424], [4.246, 4.557, 12.191], [8.038, 7.598, 5.221], [1.598, 0.23, 5.471], [6.657, 4.666, 8.817], [1.607, 3.85, 6.228], [4.051, 5.562, 8.74], [10.165, 6.702, 6.586], [6.602, 9.758, 5.7], [8.549, 1.955, 10.905], [1.216, 6.734, 6.147], [10.079, 1.889, 10.384], [5.705, 0.342, 12.945], [5.251, 9.976, 9.592], [2.69, 1.112, 6.303], [4.033, 6.998, 13.815], [7.068, 8.297, 16.219], [8.114, 9.67, 10.705], [4.726, 9.245, 10.954], [1.759, -0.021, 11.935], [8.066, 5.465, 8.738], [5.016, 4.276, 10.808], [8.314, 0.489, 11.63], [8.619, 6.443, 6.185], [5.19, 9.317, 8.072], [2.451, 5.576, 8.495], [8.099, 9.102, 5.851], [5.811, 3.765, 21.746], [4.342, 7.266, 23.134], [3.046, 2.019, 23.509], [4.446, 5.142, 19.481], [5.488, 9.015, 23.559], [9.581, 1.882, 19.553], [7.03, 2.203, 19.943], [8.341, 3.767, 21.556], [7.156, 5.218, 19.904], [6.928, 5.515, 22.037], [1.677, 2.018, 22.034], [8.405, 1.807, 15.379], [2.57, 7.336, 14.399], [1.771, 9.143, 19.941], [1.678, 9.017, 22.032], [2.932, 0.458, 15.862], [0.239, 2.015, 23.56], [7.918, 7.116, 19.453], [2.415, 4.221, 15.248], [3.047, 9.02, 23.506], [3.045, 5.521, 23.508], [4.341, 0.265, 23.136], [8.907, 3.667, 19.577], [4.325, 9.152, 19.193], [5.708, 9.054, 17.611], [9.302, 7.804, 18.279], [8.183, 5.919, 16.525], [9.286, 0.14, 17.584], [4.32, 3.864, 15.367], [3.091, 7.267, 21.549], [2.748, 7.066, 17.902], [5.486, 5.515, 23.559], [10.166, 3.975, 14.886], [8.296, 5.518, 23.513], [7.74, 3.455, 17.947], [2.909, 0.11, 19.514], [0.561, 3.768, 21.747], [0.662, 7.048, 16.458], [0.562, 7.268, 21.746], [0.24, 9.017, 23.559], [9.592, 7.267, 23.139], [7.438, 9.05, 19.927], [2.748, 0.753, 17.669], [5.863, 3.797, 18.858], [1.979, 2.059, 19.97], [8.493, 3.969, 16.201], [4.34, 3.764, 23.137], [8.342, 0.267, 21.555], [5.417, 4.109, 16.933], [8.298, 2.019, 23.514], [8.343, 7.266, 21.555], [9.043, 7.822, 16.352], [1.973, 5.582, 19.931], [6.929, 2.017, 22.039], [10.227, 4.14, 17.378], [9.755, 5.543, 19.481], [0.963, 1.597, 15.801], [3.091, 0.267, 21.55], [5.813, 0.267, 21.747], [9.594, 0.266, 23.138], [0.563, 0.267, 21.743], [1.676, 5.518, 22.033], [3.894, 7.065, 19.535], [5.488, 2.016, 23.564], [6.929, 9.016, 22.036], [8.096, 0.5, 19.299], [5.815, 7.266, 21.746], [9.591, 3.766, 23.141], [8.297, 9.019, 23.512], [0.839, 5.774, 18.267], [3.089, 3.767, 21.552], [0.238, 5.517, 23.562], [0.348, 3.972, 11.427], [1.349, 1.539, 12.309], [9.261, 4.888, 13.045], [2.066, 4.121, 17.842], [4.248, 1.872, 15.316], [9.701, 0.588, 15.952], [9.549, 9.45, 15.141], [9.124, 6.91, 14.339], [4.913, 8.344, 13.493], [6.822, 2.083, 13.7], [1.573, 9.42, 15.602], [1.017, 3.46, 16.09], [5.924, 7.275, 18.644], [6.587, 0.214, 17.983], [4.015, 9.173, 16.342], [8.212, 2.969, 12.116], [2.912, 3.632, 19.508], [0.442, 8.052, 13.797], [7.401, 4.238, 14.533], [6.89, 6.49, 14.728], [4.34, 2.563, 19.141], [2.381, 7.932, 16.247]]}, "run_times": ["melt and quench of 2 cells with the learned potential PET-MAD, 64 runs (166 atoms): 3,699 to 5,642 s each on 4 vCPUs (AMD EPYC).", "r²SCAN relaxation in VASP, 128 runs (166 atoms): 1,316 to 18,866 s each on 16 vCPUs (AMD EPYC, Intel Xeon).", "HSE06 single point in VASP, 4 runs (166 atoms): 1,279 to 2,992 s each on 16 vCPUs (AMD EPYC, Intel Xeon)."]}